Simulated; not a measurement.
{"formula": "GdPdCd", "space_group": "P-62m", "property": "Mössbauer parameters", "of": {"nucleus": "155Gd"}, "method": {"name": "r²SCAN", "program": "dft", "known_error": "In our tests its isomer shifts missed 17 measured ones by 0.02 mm/s on average, of a range of 0.7."}, "notes": ["The parameters are for atoms at rest. Velocities are for the γ ray of 86.5 keV. The coupling is eQVzz, for the ground level's tabulated quadrupole moment Q of +1270 mb (Stone, IAEA, INDC(NDS)-0833, 2021).", "The isomer shift is against a source in SmPd₃, from the density at the nucleus by a straight line that is fitted to the measured shifts of 17 sites. Thirteen of those sites are in closely related silicides, and none is in an oxide. In our tests on three metals, Vzz was 0.4 to 1.6 times the measured one.", "Spin–orbit coupling is left out, which can move the gradients at and beside Gd. In our tests it moved some heavy elements' by next to nothing, and Bi's in Bi₂Se₃ by over half.", "The gradients are those of the magnetic state, whose order, uneven filling of the orbitals or slight distortion can give a site a gradient or an asymmetry that the structure's symmetry forbids.", "The remaining notes are on the crystal's structure and ground state.", "r²SCAN can choose the wrong magnetic order in a metal."], "caution": "Some of these results are doubtful; see the notes after them.", "structure": {"cell": {"a": 7.605, "c": 3.949}, "sites": [["Gd", "3f", 0.4065, 0, 0], ["Pd", "1a", 0, 0, 0], ["Pd", "2d", "1/3", "2/3", 0.5], ["Cd", "3g", 0.7452, 0, 0.5]], "relaxed_in": "r²SCAN", "starting_structure": "a measured one from the Crystallography Open Database"}, "values": {"sites": {"Gd": {"isomer_shift_mm_per_s": 0.28, "quadrupole_coupling_mm_per_s": 0.85, "Vzz_1e21_V_per_m2": 1.93, "asymmetry": 0.8, "Vzz_axis": "at right angles to c (towards a neighbouring Pd)"}}}, "ground_state": {"method": "r²SCAN", "program": "dft", "energy_above_hull_meV_per_atom": 0, "magnetic_order": "ferromagnetic", "kind_of_order_is_decided_in_this_method": false}, "notes_on_the_results": {"notes": ["At Gd, a coarser mesh of k-points changes the quadrupole coupling by 0.04 mm/s.", "No hyperfine field is given, since in our tests at Eu and Gd its contact part was 3 to 8 times the whole measured field.", "The remaining notes are on the crystal's structure and ground state.", "The magnetic order is undecided, since the lowest states are too close to rank with confidence."]}, "run_times": {"this_property": ["r²SCAN single point with electric field gradients, 2 runs (9 atoms, spin-polarised): 2.2 min (1,296 k-points) and 3.4 min (2,541 k-points) on 16 vCPUs (AMD EPYC)."]}}